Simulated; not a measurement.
{"formula": "Ba2TmRuO6", "space_group": "Fm-3m", "property": "Bader charges", "method": {"name": "r²SCAN, with Bader's analysis of the density", "program": "our DFT code", "known_error": "In our tests on ten compounds of lanthanides with 4f in the core, our DFT code's charge on the lanthanide was 0.03 to 0.08 e higher than VASP's, and no other element's differed by more."}, "notes": ["A Bader charge is not an oxidation state: in a salt it's usually smaller, and in an alloy it also counts how the atoms share the space.", "Our own script averages the atoms' charges, and gives any maximum of the density on a bond between two like atoms of a non-metal or metalloid to those atoms.", "The remaining notes are on the crystal's structure and ground state.", "Tm is calculated as trivalent, with its 4f electrons held in the core, so their moment and levels are left out. Its PAW file is pslibrary's, regenerated with an added f projector that was set by agreement with VASP.", "Tm's empty 4f level may really lie below the conduction band, and narrow the gap.", "r²SCAN can choose the wrong magnetic order, or give one to a crystal that really has none."], "caution": "The crystal's structure or ground state is in some doubt; see the notes after the results.", "structure": {"cell": {"a": 8.291}, "sites": [["Ba", "8c", 0.25, 0.25, 0.25], ["Tm", "4a", 0, 0, 0], ["Ru", "4b", 0.5, 0.5, 0.5], ["O", "24e", 0.2637, 0, 0]], "relaxed_in": "r²SCAN", "starting_structure": "a calculated one from the Materials Project"}, "values": {"mean_charges_e": {"Ba": 1.58, "Tm": 2.15, "Ru": 2.14, "O": -1.24}, "mean_basin_volumes_Å3": {"Ba": 22.1, "Tm": 11.6, "Ru": 9.6, "O": 12.9}}, "ground_state": {"method": "r²SCAN", "program": "our DFT code", "energy_above_hull_meV_per_atom": 0, "magnetic_order_without_4f_moments": "antiferromagnetic"}, "notes_on_the_results": {"notes": ["The remaining notes are on the crystal's structure and ground state.", "Without a U, the gap in r²SCAN of a compound with moments on an open d shell can be several times too narrow.", "The ground state leaves out spin–orbit coupling, which is strong on Ru, and can change or remove the moments, and with them the order and any gap."]}, "run_times": {"this_property": ["Our DFT code, r²SCAN single point with Bader charges (20 atoms, 150 k-points, spin-polarised): 13 s on 16 vCPUs (AMD EPYC)."]}}